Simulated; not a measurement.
{"formula": "C12H20N2O2", "space_group": "C2/c", "property": "relaxed structure and formation energy", "method": {"name": "r²SCAN+rVV10", "program": "dft", "known_error": "On molecular and organic crystals with hydrogen in our tests, none with a Hubbard U, it put 14 formation energies 0.1 eV per atom below their measured enthalpies, and made volumes 5% too small, on average. Its competing phases and elements may have used any of our builds. Put on one zero, their energies agreed within 0.13 meV per atom in nine of ten, but about one magnetic run in fifty ended in another state."}, "notes": ["A learned potential took the relaxation's first steps, and DFT finished it. No distortion of lower symmetry was looked for, except any that an order of spins or orbitals brings, so the crystal may be unstable against one.", "The hull is built from a list of measured and predicted phases of these elements, in the same method. Most of those were relaxed by a learned potential and then loosely by DFT, which in a few left the potential's cell as it was.", "The formula unit of a net moment is C₆H₁₀ON.", "The formation energy leaves out zero-point energy, which matters with so much hydrogen.", "The cohesive energy is relative to free atoms, and not to free molecules.", "An organic compound can lie far above the hull and still keep, since its bonds change only over high barriers.", "The groups are judged by their atoms' distances, and leave out bonds to metals.", "A label such as C1 counts that element's sites, in the structure's order.", "The formation energy is relative to graphite, H₂ molecules, O₂ molecules and N₂ molecules.", "Our list of phases has no other structure of this formula, so none was compared.", "r²SCAN+rVV10 can choose the wrong magnetic order, or give one to a crystal that really has none."], "caution": "Some of these results are doubtful; see the notes after them.", "structure": {"cell": {"a": 8.002, "b": 14.265, "c": 10.195, "beta": 105.04}, "sites": [["C", "4e", 0, -0.0008, 0.25], ["C", "4e", 0, 0.2464, 0.25], ["C", "8f", 0.0149, 0.1858, 0.1298], ["C", "8f", 0.0207, 0.2452, 0.0079], ["C", "8f", 0.1628, 0.0606, 0.294], ["C", "8f", 0.1753, 0.1233, 0.1753], ["C", "8f", 0.1753, 0.498, 0.6577], ["H", "8f", 0.0122, 0.0452, 0.6654], ["H", "8f", 0.038, 0.2019, 0.9243], ["H", "8f", 0.0981, 0.2857, 0.5267], ["H", "8f", 0.0612, 0.4537, 0.6226], ["H", "8f", 0.1141, 0.2916, 0.2807], ["H", "8f", 0.1292, 0.2939, 0.0377], ["H", "8f", 0.1594, 0.4595, 0.2426], ["H", "8f", 0.1869, 0.0779, 0.0916], ["H", "8f", 0.1843, 0.4562, 0.0744], ["H", "8f", 0.209, 0.3325, 0.7952], ["O", "8f", 0.1895, 0.0923, 0.5281], ["N", "8f", 0.1384, 0.1221, 0.406]], "relaxed_in": "r²SCAN+rVV10", "before_relaxation": {"source": "a measured one from the Crystallography Open Database", "space_group": "C2/c", "cell": {"a": 8.381, "b": 14.495, "c": 10.351, "beta": 105.35}, "sites": [["C", "4e", 0, 0.0027, 0.25], ["C", "4e", 0, 0.2452, 0.25], ["C", "8f", 0.0147, 0.186, 0.132], ["C", "8f", 0.0201, 0.2448, 0.0121], ["C", "8f", 0.1554, 0.0628, 0.294], ["C", "8f", 0.1677, 0.1248, 0.1776], ["C", "8f", 0.1891, 0.4946, 0.6572], ["H", "8f", 0.0107, 0.0363, 0.6746], ["H", "8f", 0.0333, 0.208, 0.937], ["H", "8f", 0.0797, 0.2784, 0.521], ["H", "8f", 0.0901, 0.4559, 0.6214], ["H", "8f", 0.1002, 0.2831, 0.2787], ["H", "8f", 0.1192, 0.2867, 0.0416], ["H", "8f", 0.1767, 0.4677, 0.231], ["H", "8f", 0.1776, 0.0869, 0.1035], ["H", "8f", 0.1935, 0.4665, 0.0811], ["H", "8f", 0.2283, 0.3375, 0.7942], ["O", "8f", 0.1843, 0.0961, 0.5241], ["N", "8f", 0.1321, 0.1235, 0.4037]]}}, "values": {"formation_energy_eV_per_atom": -0.135, "energy_above_hull_meV_per_atom": 217, "cohesive_energy_eV_per_atom": 4.43, "band_gap_eV": 1.92, "gap_is_direct": false, "least_direct_gap_eV": 3.18, "density_g_per_cm3": 1.33, "volume_Å3_per_atom": 7.8, "magnetic_order": "ferromagnetic", "kind_of_order_is_decided_in_this_method": false, "net_moment_μB_per_formula_unit": 1.0, "covalent_groups_of_non_metals_per_formula_unit": {"C12H20N2O2": 1}, "dimensions_of_bonding": 0, "is_polar": false, "nearest_neighbours_Å": {"C–H": 1.09, "O–N": 1.28, "C–N": 1.49}, "neighbours": {"C1, C2 and C6": "2 H at 1.09 to 1.10 Å (108 to 109° apart) and 2 C at 1.53 to 1.54 Å (C–C–C 110 to 111°)", "C3 and C5": "1 N at 1.49 Å and 3 C at 1.51 to 1.54 Å", "C4 and C7": "3 H at 1.09 Å and 1 C at 1.51 Å", "H1, H2, H3, H4, H5, H6, H7, H8, H9 and H10": "1 C at 1.09 to 1.10 Å", "O": "1 N at 1.28 Å", "N": "1 O at 1.28 Å and 2 C at 1.49 Å"}, "lowest_mixture_of_other_formulas": [{"formula": "NH3·H2O", "space_group": "Pbca", "share_of_atoms": 0.389, "formation_energy_eV_per_atom": -0.675}, {"formula": "CH4", "space_group": "I-43m", "share_of_atoms": 0.347, "formation_energy_eV_per_atom": -0.258, "structure_is_from": "the Materials Project"}, {"formula": "C", "share_of_atoms": 0.264}], "energy_above_that_mixture_meV_per_atom": 217}, "measured": ["Measured at 293 K: a = 8.381 Å, b = 14.495 Å, c = 10.351 Å and β = 105.35° (Dromzee et al., Acta Crystallographica C, 1996; COD 2004529). The relaxed volume is 7.3% smaller. In the measured cell, the relaxed fractional coordinates put every atom but H within 0.13 Å of its measured place, and every H within 0.25 Å. A measured place of H is often rough, above all where it was found with X-rays, which hardly see H and put it too near the atom that it is bonded to."], "notes_on_the_results": {"notes": ["Its volume ends 7% smaller than in the measured structure from which it began. The calculation leaves out thermal and zero-point expansion.", "The strongest bonds, judged by their lengths, form separate C₁₂H₂₀O₂N₂ groups, and the shortest contact between those is H–H at 2.25 Å. Between atoms other than H it is C–O at 3.30 Å.", "The magnetic order is undecided, since the lowest states are too close to rank with confidence.", "The band gap runs from the top of the valence bands at a point near k = (0.3, 0, 0.2) in the majority spin to the bottom of the conduction bands at a point near k = (0.49, 0, −0.31) in the other. The least direct gap within one spin lies at a point near k = (0.6, 0.02, −0.49). Here k is in the reciprocal axes of the conventional cell.", "Where a spin is spread over several atoms, as here, the gap in r²SCAN+rVV10 was typically about half of HSE06's in our tests."]}, "run_times": {"relaxation_and_ground_state": ["The learned potential PET-MAD, first guess at the structure, which DFT may not use (72 atoms): 36 s on 4 vCPUs (Intel Xeon).", "r²SCAN+rVV10 single point, 15 runs: from 6 s to 24 s (both of those: 72 atoms, 12 k-points, spin-polarised, light settings) on 16 vCPUs (Intel Xeon), summing to 3.8 min.", "r²SCAN+rVV10 relaxation, 4 runs (spin-polarised): from 35 s (72 atoms, 18 k-points, 10 steps) to 2.9 min (72 atoms, 80 k-points, 3 steps) on 16 vCPUs (Intel Xeon), summing to 6.4 min.", "r²SCAN+rVV10 single point with band energies, 3 runs (72 atoms, 80 k-points, spin-polarised): from 54 s (bands at 17 k-points) to 93 s (bands at 60 k-points) on 16 vCPUs (Intel Xeon), summing to 3.5 min.", "Together these used 3.7 vCPU-hours."]}}